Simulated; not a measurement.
{"formula": "La6AgZn3", "space_group": "P2_1/m", "property": "relaxed structure and formation energy", "method": {"name": "r²SCAN", "program": "dft", "known_error": "On alloys and other crystals with few anions or none in our tests, it missed measured formation enthalpies by 0.05 eV per atom and volumes by 1.5% on average. Its competing phases and elements may have used any of our builds. Put on one zero, their energies agreed within 0.13 meV per atom in nine of ten, but about one magnetic run in fifty ended in another state."}, "notes": ["DFT took every step of the relaxation. No distortion of lower symmetry was looked for, except any that an order of spins or orbitals brings, so the crystal may be unstable against one.", "The hull is built from a list of measured and predicted phases of these elements, in the same method. Most of those were relaxed by a learned potential and then loosely by DFT, which in a few left the potential's cell as it was.", "In our tests the cohesive energies of 22 transition metals missed by 0.4 eV per atom on average, and a compound carries its elements' errors in proportion.", "The states at the Fermi level are averaged over about 0.1 eV.", "A label such as La1 counts that element's sites, in the structure's order.", "The formation energy is relative to double hcp La, fcc Ag and hcp Zn.", "Our list of phases has no other structure of this formula, so none was compared."], "caution": "Some of these results are doubtful; see the notes after them.", "values": {"formation_energy_eV_per_atom": -0.226, "energy_above_hull_meV_per_atom": 39, "cohesive_energy_eV_per_atom": 3.31, "band_gap_eV": 0.0, "states_at_fermi_level_per_eV_per_atom": 0.95, "unenhanced_sommerfeld_coefficient_mJ_per_K2_per_mol_of_atoms": 2.24, "density_g_per_cm3": 6.72, "volume_Å3_per_atom": 28.12, "magnetic_order": "none", "dimensions_of_bonding": 3, "is_polar": false, "nearest_neighbours_Å": {"La–La": 3.09, "La–Zn": 3.11, "La–Ag": 3.2}, "neighbours": {"La1": "7 Zn at 3.11 to 3.45 Å and 5 La at 3.50 to 3.67 Å [anticuboctahedron]", "La2": "4 Zn (1 at 3.18, 2 at 3.30 and 1 at 3.31 Å), 3 Ag (2 at 3.35 and 1 at 3.42 Å) and 6 La at 3.45 to 4.00 Å", "La3": "7 La at 3.09 to 3.81 Å and 4 Zn (1 at 3.29, 2 at 3.31 and 1 at 3.96 Å)", "La4": "6 La at 3.09 to 3.67 Å, 1 Ag at 3.20 Å and 4 Zn (1 at 3.22, 2 at 3.27 and 1 at 3.64 Å)", "La5": "4 Zn (1 at 3.17, 2 at 3.35 and 1 at 3.80 Å), 3 Ag (1 at 3.20 and 2 at 3.33 Å) and 7 La at 3.52 to 4.00 Å", "La6": "5 Zn at 3.11 to 3.38 Å, 1 Ag at 3.30 Å and 5 La (1 at 3.45, 2 at 3.65 and 2 at 3.70 Å)", "Ag": "8 La at 3.20 to 3.42 Å and 2 Ag at 3.70 Å", "Zn1": "8 La at 3.11 to 3.45 Å", "Zn2": "11 La at 3.27 to 3.80 Å and 1 Zn at 3.50 Å [anticuboctahedron]", "Zn3": "9 La (8 at 3.11 to 3.37 and 1 at 3.96 Å), 2 Zn at 3.51 Å and 1 Ag at 3.93 Å"}, "lowest_mixture_of_other_formulas": [{"formula": "La2Zn", "space_group": "I4/mmm", "share_of_atoms": 0.6, "formation_energy_eV_per_atom": -0.242, "structure_is_by_analogy": true}, {"formula": "La3Ag2Zn", "space_group": "P4/mmm", "share_of_atoms": 0.2, "formation_energy_eV_per_atom": -0.287, "structure_is_from": "Alexandria"}, {"formula": "La3AgZn2", "space_group": "P4/mmm", "share_of_atoms": 0.2, "formation_energy_eV_per_atom": -0.312, "structure_is_from": "Alexandria"}], "energy_above_that_mixture_meV_per_atom": 39}, "structure": {"cell": {"a": 9.336, "b": 5.344, "c": 11.901, "beta": 108.71}, "sites": [["La", "2e", 0.027, 0.25, 0.4081], ["La", "2e", 0.2301, 0.25, 0.9942], ["La", "2e", 0.3784, 0.25, 0.3613], ["La", "2e", 0.4068, 0.25, 0.6271], ["La", "2e", 0.6654, 0.25, 0.1943], ["La", "2e", 0.8528, 0.25, 0.8267], ["Ag", "2e", 0.5479, 0.25, 0.9103], ["Zn", "2e", 0.1125, 0.25, 0.7126], ["Zn", "2e", 0.7359, 0.25, 0.5269], ["Zn", "2e", 0.9671, 0.25, 0.1258]], "relaxed_in": "r²SCAN", "before_relaxation": {"source": "a calculated one from the Alexandria database", "space_group": "P2_1/m", "cell": {"a": 9.375, "b": 5.367, "c": 11.882, "beta": 108.67}, "sites": [["La", "2e", 0.0312, 0.25, 0.408], ["La", "2e", 0.2338, 0.25, 0.9948], ["La", "2e", 0.3793, 0.25, 0.3594], ["La", "2e", 0.4066, 0.25, 0.6289], ["La", "2e", 0.6672, 0.25, 0.1978], ["La", "2e", 0.8498, 0.25, 0.8221], ["Ag", "2e", 0.5482, 0.25, 0.9113], ["Zn", "2e", 0.113, 0.25, 0.7111], ["Zn", "2e", 0.7364, 0.25, 0.5244], ["Zn", "2e", 0.9655, 0.25, 0.1213]]}}, "notes_on_the_results": {"notes": ["Started from a learned potential's guess instead, DFT relaxes the crystal into another form, which isn't clearly lower.", "No lower state came from starting with parallel or opposed spins."]}, "run_times": {"relaxation_and_ground_state": ["The learned potential PET-MAD, first guess at the structure, which DFT may not use (20 atoms): 13 s on 4 vCPUs (AMD EPYC).", "r²SCAN single point, 2 runs (20 atoms, 18 k-points, spin-polarised): 2.0 to 3.1 min each on 4 vCPUs (Intel Xeon).", "r²SCAN single point, 34 runs (20 atoms): from 15 s to 91 s (both of those: 60 k-points, spin-polarised, light settings) on 16 vCPUs, summing to 27 min.", "r²SCAN relaxation, 3 runs (20 atoms): from 37 s (72 k-points, 5 steps) to 2.2 min (72 k-points, 10 steps) on 16 vCPUs (Intel Xeon), summing to 3.5 min.", "r²SCAN single point with band energies (20 atoms, 96 k-points, bands at 133 k-points): 2.5 min on 16 vCPUs (Intel Xeon).", "Together these used 9.0 vCPU-hours."]}}